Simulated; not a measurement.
{"formula": "MnRu3Si2", "space_group": "P4/mmm", "property": "plasma frequency and Fermi velocity", "method": {"name": "r²SCAN", "program": "The DFT code and BoltzTraP2 26.3.1", "known_error": "In our tests on 28 metals, its plasma frequencies missed the measured ones by 13% in the median and were mostly too high, most of all in the magnets Fe and FeSn, at 1.7 and 2.6 times the measured."}, "notes": ["BoltzTraP2 interpolated the bands from 15384 irreducible k-points. The sums over the Fermi surface are at 300 K, without spin–orbit coupling, averaged over magnetic domains. The plasma frequency is Drude's, unscreened. All electrons are taken to have one mean free path λ, which isn't calculated. Correlations that make electrons heavier are left out.", "These are the figures of the magnetic order that is given, and can change much with that order.", "The remaining notes are on the crystal's structure and ground state.", "r²SCAN can give a metal moments that are too large, or that the real one lacks, and can choose the wrong order."], "caution": "The crystal's structure or ground state is in some doubt; see the notes after the results.", "values": {"plasma_frequency_eV": 3.74, "rms_fermi_velocity_1e5_m_per_s": 3.86, "resistivity_times_mean_free_path_1e-16_ohm_m2": 16.4, "lowest_plasma_frequency_eV": 2.42, "highest_plasma_frequency_eV": 4.26, "resistivity_times_mean_free_path_along_best_axis_1e-16_ohm_m2": 12.8, "resistivity_times_mean_free_path_along_worst_axis_1e-16_ohm_m2": 37.6}, "structure": {"cell": {"a": 2.92, "c": 8.953}, "sites": [["Mn", "1a", 0, 0, 0], ["Ru", "1d", 0.5, 0.5, 0.5], ["Ru", "2h", 0.5, 0.5, 0.1828], ["Si", "2g", 0, 0, 0.3335]], "relaxed_in": "r²SCAN", "starting_structure": "a calculated one from the Alexandria database"}, "ground_state": {"method": "r²SCAN", "program": "dft", "energy_above_hull_meV_per_atom": 61, "magnetic_order": "antiferromagnetic"}, "notes_on_the_results": {"notes": ["The plasma frequency is 4.26 eV in the ab plane and 2.42 along c, with a root mean square of 3.74. On their own k-mesh, these sums have 0.46 states per eV and atom at the Fermi level.", "The resistivity times λ is 12.8 × 10⁻¹⁶ Ω m² in the ab plane and 37.6 along c, with a harmonic mean of 16.4.", "The remaining notes are on the crystal's structure and ground state.", "In its magnetic order, a distortion shifts atoms by up to 0.01 Å, which is averaged out in the structure that is given."]}, "run_times": {"this_property": ["r²SCAN single point with band energies, 83 runs (24 atoms, 288 k-points, spin-polarised): from 44 s (bands at 56 k-points) to 5.4 min (bands at 335 k-points) on 16 vCPUs, summing to 2.9 h.", "BoltzTraP2, band interpolation and Boltzmann transport, 5 runs (24 atoms, 24 bands): from 4 s (56 irreducible k-points) to 43 s (2,178 irreducible k-points) on 4 vCPUs, summing to 66 s.", "BoltzTraP2, band interpolation and Boltzmann transport, 2 runs (24 atoms, 24 bands): 2.0 min (5,759 irreducible k-points) and 17 min (15,384 irreducible k-points) on 32 vCPUs.", "Together these used 57 vCPU-hours."]}}